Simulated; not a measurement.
{"formula": "C12H14Cr2N2O7", "space_group": "P2_1", "property": "Bader charges", "method": {"name": "r²SCAN+rVV10, with Bader's analysis of the density", "program": "our DFT code", "known_error": "In our tests on over 100 crystals, our DFT code's and VASP's mean charges of an element differed by 0.01 e in the median, and by about 0.3 e at most, in perchlorates, where our DFT code's match a calculation with all the electrons."}, "notes": ["Sites are numbered by element in the order of the structure's list, and are given only where an element's atoms differ by 0.05 e or more.", "A Bader charge is not an oxidation state: in a salt it's usually smaller, and in an alloy it also counts how the atoms share the space.", "Our own script averages the atoms' charges, and gives any maximum of the density on a bond between two like atoms of a non-metal or metalloid to those atoms.", "The remaining notes are on the crystal's structure and ground state.", "In a crystal of molecules, the gap in r²SCAN+rVV10 was typically 35 to 45% narrower than by G₀W₀ in our tests."], "values": {"mean_charges_e": {"N": -1.33, "H": 0.14, "Cr": 2.16, "C": 0.21, "O": -0.87}, "charges_of_unlike_sites_e": {"H1": 0.11, "H2": 0.12, "H3": 0.12, "H4": 0.12, "H5": 0.17, "H6": 0.18, "H7": 0.15, "H8": 0.16, "H9": 0.1, "H10": 0.13, "H11": 0.13, "H12": 0.13, "H13": 0.15, "H14": 0.15, "C1": 0.29, "C2": 0.3, "C3": 0.44, "C4": 0.49, "C5": 0.46, "C6": 0.45, "C7": 0.01, "C8": 0.04, "C9": 0.05, "C10": 0.04, "C11": 0.0, "C12": -0.04, "O1": -0.87, "O2": -1.04, "O3": -0.87, "O4": -0.86, "O5": -0.82, "O6": -0.84, "O7": -0.83}, "mean_basin_volumes_Å3": {"N": 11.0, "H": 5.3, "Cr": 7.3, "C": 10.2, "O": 18.0}}, "structure": {"cell": {"a": 8.23, "b": 9.008, "c": 9.785, "beta": 91.65}, "sites": [["N", "2a", 0.1561, 0.0033, 0.3303], ["N", "2a", 0.2156, 0.3036, 0.7991], ["H", "2a", -0.0078, 0.7484, 0.3148], ["H", "2a", 0.0255, 0.8109, 0.1455], ["H", "2a", 0.0469, 0.5706, 0.7851], ["H", "2a", 0.0881, 0.5074, 0.617], ["H", "2a", 0.1311, 0.8675, 0.4998], ["H", "2a", 0.1908, 0.1401, 0.1647], ["H", "2a", 0.1933, 0.4132, 0.9839], ["H", "2a", 0.2491, 0.194, 0.6173], ["H", "2a", 0.3424, 0.7194, 0.0988], ["H", "2a", 0.395, 0.5514, 0.5699], ["H", "2a", 0.4222, 0.8921, 0.5725], ["H", "2a", 0.4584, 0.632, 0.3216], ["H", "2a", 0.4881, 0.1752, 0.2231], ["H", "2a", 0.4822, 0.3689, 0.0553], ["Cr", "2a", 0.1494, 0.8748, 0.8608], ["Cr", "2a", 0.1535, 0.457, 0.334], ["C", "2a", 0.0175, 0.4868, 0.7078], ["C", "2a", 0.0434, 0.3299, 0.7623], ["C", "2a", 0.2162, 0.9334, 0.4432], ["C", "2a", 0.2506, 0.0878, 0.2518], ["C", "2a", 0.2765, 0.3541, 0.9199], ["C", "2a", 0.3083, 0.2263, 0.7128], ["C", "2a", 0.3779, 0.9481, 0.4806], ["C", "2a", 0.4134, 0.1051, 0.2853], ["C", "2a", 0.4361, 0.3266, 0.9583], ["C", "2a", 0.4678, 0.1945, 0.7477], ["C", "2a", 0.4675, 0.7442, 0.1279], ["C", "2a", 0.4779, 0.0356, 0.4009], ["O", "2a", 0.0332, 0.7538, 0.9306], ["O", "2a", 0.0299, 0.9964, 0.7565], ["O", "2a", 0.1277, 0.3168, 0.4337], ["O", "2a", 0.1974, 0.6033, 0.4225], ["O", "2a", 0.2395, 0.9737, 0.976], ["O", "2a", 0.2791, 0.7923, 0.7675], ["O", "2a", 0.2951, 0.4236, 0.2293]], "relaxed_in": "r²SCAN+rVV10", "starting_structure": "a measured one from the Crystallography Open Database"}, "ground_state": {"method": "r²SCAN+rVV10", "program": "our DFT code", "energy_above_hull_meV_per_atom": 304, "magnetic_order": "none"}, "run_times": {"this_property": ["Our DFT code, r²SCAN+rVV10 single point with Bader charges (74 atoms, 54 k-points): 1.9 min on 16 vCPUs (Intel Xeon)."]}}